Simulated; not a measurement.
{"what": "Modifying a surface, as before an etch: added Br, on bare Si(100), with buckled dimers (p(2×2))", "coverage": "4 Br atoms in the cell, which is 3.4 per nm², or 1/2 for each (1×1) cell of the unreconstructed face", "series": "The coverage changes, through 2, 4, 6, 8, 10, 12 and 16 in the cell.", "method": "Plane-wave PAW DFT in our DFT code, with a smooth cutoff centred on 570 eV, a Γ-centred 3×3 mesh, a dipole correction, and Gaussian smearing of 0.02 eV, extrapolated to zero. Slabs and gases were relaxed in r²SCAN+rVV10. RPBE, rev-vdW-DF2 and HSE06 are single points on the r²SCAN+rVV10 structures and lattice, and of those only rev-vdW-DF2 has dispersion. The cell keeps the untreated lattice, so a modified layer can be strained. Energies have no zero-point, thermal or spin–orbit terms, and none is a barrier. Each slab's energy had a search for lower electronic states, spin-polarised ones included (a lighter one in HSE06). Each gas is the lowest of a few shapes, in each functional's own lowest spin, which needn't be the measured ground state.", "starting_surface": "H₁₆Si₅₆, over 118.2 Å². The slab was cut from the bulk crystal, with 7 atomic layers and an H-capped back. The lowest 2 layers and their H are held. The p(2×2) buckling stands in for the real face's closely related c(4×2).", "search": "Basin hopping with short anneals, on the learned potentials PET-MAD-XS and PET-MAD-S (1.6), which have no spin, tried 5,121 structures, with the added atoms on the surface, in its bonds and beneath it. The lowest structures on like materials and with other added elements were also tried here, first on a learned potential. The surface's own atoms could move, but none was added or lost. A structure didn't count if a molecule had come off, if two like added atoms had bonded, if one lay among the held atoms, or if it stood over 6 Å above the starting top. DFT calculated 15 of them and relaxed 5, with PET-MAD-S choosing the optimiser's steps. The lowest in this cell needn't be the real surface's form, nor one that it can reach.", "known_errors": "This kind's check against measurements passed for structures, and missed for energies and levels. In r²SCAN+rVV10, 25 bond lengths of adatoms on metals, Si and Ge were off by a mean 1.3% (0.03 Å), and the commonest site was right in all 30 layers, though for I on Ni(100) the lowest structure was a rebuilt one, and not the measured overlayer. It overbound H, O, Cl and I on metals by a mean 12% of the bond to the free atom (0.41 eV in 14 cases, against a mark of 8%), and by 28% in the four with a halogen. On those 14, rev-vdW-DF2 erred by 12% and RPBE by 5%. They take the lowest calculated coverage, which can be below the measured one. In r²SCAN+rVV10, eight changes of a work function, ionisation energy or electron affinity were off by a mean 38% (0.51 eV, against a mark of 25%), and 11 of 12 measured signs were right. The largest error was 87% (2.6 eV), for O on diamond, where the search found a rebuilt layer that the real surface needn't have. No binding energy was checked on a semiconductor. Against nine measured enthalpies of reactions among main-group gases, the bare electronic energies were off by a mean 2% (0.16 eV) in r²SCAN+rVV10, 8% in RPBE, 5% in rev-vdW-DF2 and 2% in HSE06. Against four of tungsten's fluorides, which also lack spin–orbit coupling, r²SCAN+rVV10 overbound by a mean 7% (0.9 eV). Removal energies haven't been checked against measurements, and aren't etch rates. They can jump by several eV between coverages, with how well the hole heals. Of about 1,600 whose remaining atoms another calculation also reached, a fifth were over 10% lower with the rest in its lowest known form. RPBE's removal energies can be far below the others'. In one test each on Si, TiN and HfO₂, relaxing the slabs in RPBE at its own volume raised them by 1, 5 and 19% (up to 0.65 eV), which closed under a fifth of that difference. A second search, twice as hard and from another seed, ended over 0.05 eV a cell above or below the first in 3 of 78 plain overlayers, and in 33 of 76 rebuilt layers. Those 33 differed by a median 3% of the mean reaction energy (0.04 eV), and four by over 10%. On the same structures and one k-point, VASP differed from our DFT code by a mean 0.7% in both 173 reaction energies (0.01 eV) and 100 removal energies (0.03 eV).", "lowest_structure_in_r²SCAN+rVV10": "The added atoms lie on the surface, and break none of its back bonds.", "reaction_energies_eV (negative is downhill)": [{"reaction": "1/2 Br₂(g) → Br(surface)", "mean_from_the_starting_surface": {"r²SCAN+rVV10": -2.48, "RPBE": -1.99, "rev-vdW-DF2": -2.26, "HSE06": -2.29}, "methods_on_its_sign": "they agree", "mean_from_2_to_4_in_the_cell": {"r²SCAN+rVV10": -2.48, "RPBE": -1.97, "rev-vdW-DF2": -2.27, "HSE06": -2.29}}, {"reaction": "Br(g) → Br(surface)", "mean_from_the_starting_surface": {"r²SCAN+rVV10": -3.64, "RPBE": -3.1, "rev-vdW-DF2": -3.5, "HSE06": -3.43}, "methods_on_its_sign": "they agree"}, {"reaction": "HBr(g) → Br(surface) + 1/2 H₂(g)", "mean_from_the_starting_surface": {"r²SCAN+rVV10": -1.95, "RPBE": -1.51, "rev-vdW-DF2": -1.82, "HSE06": -1.75}, "methods_on_its_sign": "they agree"}], "taking_off_an_atom": {"about": "The energy to take one atom of the surface into the gas, alone or with ligands from within 5 Å. PET-MAD-S ranked up to 12 unlike atoms that have enough within that reach, mostly with only their own and the nearest others, and DFT relaxed what the easiest of those left behind. That had no further search, so each value is an upper bound on its reaction's energy in this cell. A lone atom was taken from a modified site. Bonds and moves are net changes, since a like atom can drop into the hole. Only these products were tried.", "from_this_surface": [{"leaves_as": "SiBr(g)", "its_unpaired_electrons_in_r²SCAN+rVV10": 1, "energy_eV": {"r²SCAN+rVV10": 5.97, "RPBE": 4.91, "rev-vdW-DF2": 5.5, "HSE06": 5.74}, "methods_on_the_sign": "they agree", "bonds_cut": {"Si–Si": 3, "Si–Br": 1}, "its_ligands": "It had none of its 1 ligand, and took 1 from other atoms.", "atoms_tried": 7, "largest_move_of_the_rest_Å": 0.52}, {"leaves_as": "SiBr₂(g)", "its_unpaired_electrons_in_r²SCAN+rVV10": 0, "energy_eV": {"r²SCAN+rVV10": 5.56, "RPBE": 4.13, "rev-vdW-DF2": 4.87, "HSE06": 5.22}, "methods_on_the_sign": "they agree", "bonds_cut": {"Si–Si": 3, "Si–Br": 1}, "its_ligands": "It had 1 of its 2 ligands, and took 1 from other atoms.", "atoms_tried": 4, "largest_move_of_the_rest_Å": 0.81}], "from_the_starting_surface": [{"leaves_as": "Si(g)", "its_unpaired_electrons_in_r²SCAN+rVV10": 2, "energy_eV": {"r²SCAN+rVV10": 6.2, "RPBE": 5.56, "rev-vdW-DF2": 5.83, "HSE06": 6.2}, "methods_on_the_sign": "they agree", "bonds_cut": {"Si–Si": 3}, "atoms_tried": 4, "largest_move_of_the_rest_Å": 0.83}]}, "the_modified_layer": {"about": "All in r²SCAN+rVV10, as means over each group. For the surface's own atoms, two numbers are the values before and after the modification. Bonds are judged by distance. A back bond joins two of the starting surface's atoms, other than H and terminal groups, and counts as broken once it's 25% longer or another atom has gone into it. ICOHP (more negative for a stronger covalent bond, and not a bond energy) and the bond order ICOBI come from our DFT code's own, still provisional projection, and compare only between bonds of the same elements. Bader's charges are left out where their basins are in doubt. Löwdin's depend on the projection, and show only trends.", "added_atoms": [{"atoms": "4 Br, bonded to 1 Si", "height_over_those_Å": 2.08, "Bader_charge_e": -0.69, "Löwdin_charge_e": -0.16, "Br–Si": {"length_Å": 2.233, "ICOHP_eV": -6.36, "ICOBI": 0.93}}], "lowest_and_highest_added_atom_over_the_starting_top_Å": [1.78, 1.79], "mean_distance_to_the_nearest_like_added_atom_Å": {"Br": 4.03}, "the_surface's_atoms": [{"atoms": "4 Si, bonded to 1 Br of the added atoms", "rise_Å": 0.07, "Bader_charge_e": [-0.02, 0.61], "change_of_Löwdin_charge_e": 0.23, "back_bonds_an_atom": {"before": 3.0, "kept": 3.0}, "kept_back_bonds": {"to": "Si", "length_Å": [2.352, 2.378], "ICOHP_eV": [-5.59, -5.26], "ICOBI": [1.001, 0.877]}}], "broken_back_bonds_in_the_cell": 0}, "levels_eV": {"about": "The edges are the highest filled and lowest empty levels on the mesh, from the vacuum over the top face. The whole slab's are often states of its untreated back. They are a thin slab's, which may be surface states, and aren't the bulk's ionisation energy or electron affinity.", "edges": {"r²SCAN+rVV10": {"before": {"whole_slab": [-5.34, -4.99]}, "after": {"whole_slab": [-5.65, -4.94]}}, "HSE06": {"before": {"whole_slab": [-5.5, -4.79]}, "after": {"whole_slab": [-5.86, -4.79]}}}, "rise_of_the_vacuum_level_over_the_held_atoms'_potential": {"r²SCAN+rVV10": 0.31, "RPBE": 0.31, "rev-vdW-DF2": 0.32, "HSE06": 0.37}}, "other_structures": {"others_that_r²SCAN+rVV10_relaxed_to_within_0.01_to_0.2_eV_a_cell": 1, "some_with_other_sites_or_bonds (which needn't be the next lowest)": [{"r²SCAN+rVV10_energy_above_this_one_eV_a_cell": 1.43, "added_atoms": "4 Br bonded to 1 Si. Broken bonds of the surface's own: 1. New ones: 1."}]}, "structure": {"about": "Relaxed in r²SCAN+rVV10, in Cartesian Å, and without its 48 deepest atoms.", "cell": [[10.872, 0.0, 0.0], [0.0, 10.872, 0.0], [0.0, 0.0, 29.0]], "added": ["Br 8.28 5.41 13.01", "Br 2.59 5.47 13.01", "Br 5.46 8.30 13.01", "Br 5.42 2.56 13.00"], "others": ["Si 0.45 2.32 11.21", "Si 10.42 8.55 11.21", "Si 5.97 7.64 10.94", "Si 4.91 3.23 10.94", "Si 3.18 4.93 10.93", "Si 7.69 5.94 10.93", "Si 1.96 0.70 10.51", "Si 8.91 10.16 10.51", "Si 9.67 1.37 9.79", "Si 1.20 9.50 9.79", "Si 1.40 3.95 9.75", "Si 9.48 6.92 9.75", "Si 4.14 6.73 9.74", "Si 6.73 4.14 9.74", "Si 6.85 9.43 9.70", "Si 4.02 1.44 9.69", "Si 0.00 5.44 8.52", "Si 2.70 8.16 8.51", "Si 8.17 2.71 8.50", "Si 5.44 10.87 8.46", "Si 0.00 10.87 8.26", "Si 5.44 5.44 8.25", "Si 2.71 2.75 8.22", "Si 8.17 8.12 8.22"]}, "run_times": ["r²SCAN+rVV10 relaxation of the starting surface in our DFT code, with other functionals' single points (72 atoms): 426 s on 16 vCPUs (AMD EPYC).", "r²SCAN+rVV10 relaxations of a gas in our DFT code, with other functionals' single points, 7 runs (1 to 3 atoms): 29 to 625 s each on 8 vCPUs (AMD EPYC).", "r²SCAN+rVV10 relaxations with the treatment undone, in our DFT code (72 atoms): 198 s on 16 vCPUs (AMD EPYC 9755).", "r²SCAN+rVV10 relaxations of the surfaces that products leave behind, in our DFT code, with other functionals' single points, 3 runs (71 to 74 atoms): 1,084 to 4,364 s each on 16 vCPUs (AMD EPYC).", "HSE06 single points in our DFT code, from r²SCAN+rVV10's states, 2 runs (71 to 73 atoms): 52 to 72 s each on one H200.", "basin hopping on the learned potentials PET-MAD-XS and PET-MAD-S (1.6), 2 runs (76 atoms): 655 to 891 s each on 16 vCPUs (AMD EPYC, Intel Xeon).", "r²SCAN+rVV10 relaxations of a coverage's candidates in our DFT code, with other functionals' single points (76 atoms): 1,919 s on 16 vCPUs (AMD EPYC).", "relaxations with a learned potential, and not DFT, 2 runs (76 atoms): 1 s each on one shared H100.", "HSE06 single points in our DFT code, from r²SCAN+rVV10's states (74 atoms): 33 s on one H100."]}